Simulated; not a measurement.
{"formula": "RaPtCm2O5", "space_group": "P4/mbm", "property": "relaxed structure and formation energy", "method": {"name": "r²SCAN", "program": "dft", "known_error": "On compounds of Pa to Cm in our tests, with or without rVV10, it missed over 50 measured formation enthalpies by 0.07 to 0.08 eV per atom and 147 volumes by 2.2% on average."}, "notes": ["DFT took every step of the relaxation. No distortion of lower symmetry was looked for, except any that an order of spins or orbitals brings, so the crystal may be unstable against one.", "The values with spin–orbit coupling rest on a further run, with no atom moved and the spins started along c. All the others leave it out. With Pa to Cm we haven't tested the coupling's effect on the formation energy against measurement, and it can differ much between functionals and between programs.", "The hull is built from a list of measured and predicted phases of these elements, in the same method. Most of those were relaxed by a learned potential and then loosely by DFT, which in a few left the potential's cell as it was.", "In our tests the cohesive energies of 22 transition metals missed by 0.4 eV per atom on average, and a compound carries its elements' errors in proportion.", "In our tests the cohesive energies of Th to Cm missed by up to 1 eV per atom.", "The density takes Cm's mass number as 247.", "A label such as O1 counts that element's sites, in the structure's order.", "Our list of phases has no other structure of this formula, so none was compared.", "Nearly all the compounds of Cm and Ra from which the hull is built are copies of like elements' compounds, so a missing competing phase is likelier than usual.", "Radium and curium have no stable isotopes, so this crystal is radioactive.", "Its gap is called direct or indirect in the zone of the magnetic cell, which is twice as large as the crystal's primitive cell and folds its bands.", "The gap in r²SCAN is typically 20 to 30% too narrow, by our tests.", "With spin–orbit coupling a gap in r²SCAN is usually too narrow, so it needn't be nearer the real one than the gap without.", "r²SCAN can choose the wrong magnetic order, or give one to a crystal that really has none."], "caution": "Some of these results are doubtful; see the notes after them.", "values": {"formation_energy_eV_per_atom": -2.751, "energy_above_hull_meV_per_atom": 0, "cohesive_energy_eV_per_atom": 5.96, "band_gap_eV": 2.91, "gap_is_direct": false, "least_direct_gap_eV": 2.93, "density_g_per_cm3": 12.1, "volume_Å3_per_atom": 15.18, "magnetic_order": "antiferromagnetic", "kind_of_order_is_decided_in_this_method": true, "net_moment_μB_per_formula_unit": 0.0, "formation_energy_with_spin_orbit_eV_per_atom": -2.732, "band_gap_with_spin_orbit_eV": 2.64, "dimensions_of_bonding": 3, "is_polar": false, "nearest_neighbours_Å": {"Pt–O": 2.02, "Cm–O": 2.31, "Ra–O": 2.99}, "neighbours": {"Ra": "10 O (2 at 2.99 and 8 at 3.03 Å)", "Pt": "4 O at 2.02 Å [PtO₄ square, angles 82 to 98°]", "Cm": "8 O (2 at 2.31, 2 at 2.50 and 4 at 2.58 Å)", "O1": "4 Cm at 2.50 Å and 2 Ra at 2.99 Å", "O2": "1 Pt at 2.02 Å, 3 Cm (1 at 2.31 and 2 at 2.58 Å) and 2 Ra at 3.03 Å"}, "shortest_distances_of_other_pairs_Å": {"Cm–Cm": 3.34, "Ra–Pt": 3.38, "Pt–Cm": 3.42, "Ra–Cm": 3.89}, "lowest_mixture_of_other_formulas": [{"formula": "Cm2O3", "space_group": "Ia-3", "share_of_atoms": 0.37, "formation_energy_eV_per_atom": -3.499, "structure_is_by_analogy": true}, {"formula": "Ra2PtCmO6", "space_group": "Fm-3m", "share_of_atoms": 0.37, "formation_energy_eV_per_atom": -2.352, "structure_is_by_analogy": true}, {"formula": "RaCmO3", "space_group": "Imma", "share_of_atoms": 0.185, "formation_energy_eV_per_atom": -3.003, "structure_is_by_analogy": true}, {"formula": "Pt", "share_of_atoms": 0.074}], "energy_above_that_mixture_meV_per_atom": -28}, "structure": {"cell": {"a": 6.763, "c": 5.973}, "sites": [["Ra", "2a", 0, 0, 0], ["Pt", "2d", 0, 0.5, 0], ["Cm", "4h", 0.1745, 0.6745, 0.5], ["O", "2b", 0, 0, 0.5], ["O", "8k", 0.3614, 0.8614, 0.2558]], "relaxed_in": "r²SCAN", "before_relaxation": {"source": "a guess, made by putting other elements into another crystal's structure, with its cell estimated from like compounds, by learned potentials and a fit to DFT's volumes", "space_group": "P4/mbm", "cell": {"a": 6.822, "c": 5.925}, "sites": [["Ra", "2a", 0, 0, 0], ["Pt", "2d", 0, 0.5, 0], ["Cm", "4h", 0.1745, 0.6745, 0.5], ["O", "2b", 0, 0, 0.5], ["O", "8k", 0.3608, 0.8608, 0.2572]]}}, "notes_on_the_results": {"notes": ["Through its 10 O, Ra shares faces with 8 Cm, edges with 4 Ra and 4 Pt, and corners with 2 Ra and 8 Cm. Through its 4 O, Pt shares edges with 4 Ra and 4 Cm, and corners with 4 Cm. Through its 8 O, Cm shares faces with 4 Ra and 5 Cm, edges with 2 Pt, and corners with 4 Ra, 2 Pt and 2 Cm.", "The formation energy is relative to bcc Ra, fcc Pt, antiferromagnetic distorted double hcp Cm and O₂ molecules.", "The relaxed crystal is itself among the listed phases, one built by analogy with a form of BaSm₂PtO₅.", "Its band edges weren't searched for again with spin–orbit coupling, so its gap with that may be too wide."]}, "run_times": {"relaxation_and_ground_state": ["r²SCAN single point, 14 runs (spin-polarised): from 34 s (18 atoms, 32 k-points, light settings) to 1.8 min (18 atoms, 128 k-points) on 4 vCPUs (Intel Xeon), summing to 15 min.", "r²SCAN single point (36 atoms, 64 k-points, spin-polarised): 20 s on 16 vCPUs (AMD EPYC).", "r²SCAN relaxation, 2 runs (spin-polarised): 81 s (18 atoms, 36 k-points, 7 steps) and 2.1 min (36 atoms, 64 k-points, 4 steps) on 16 vCPUs (Intel Xeon).", "r²SCAN single point with band energies, 3 runs (36 atoms, spin-polarised): from 56 s (18 k-points, bands at 11 k-points) to 2.8 min (64 k-points, bands at 34 k-points) on 16 vCPUs (Intel Xeon), summing to 6.0 min.", "r²SCAN+SOC single point with band energies (36 atoms, 18 k-points, bands at 11 k-points): 5.5 min on 16 vCPUs (AMD EPYC).", "Together these used 5.1 vCPU-hours."]}}